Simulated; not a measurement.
{"formula": "CaHfBi", "space_group": "P4/nmm", "property": "relaxed structure and formation energy", "method": {"name": "r²SCAN+rVV10", "program": "dft"}, "notes": ["A learned potential took the relaxation's first steps, and DFT finished it. No distortion of lower symmetry was looked for, except any that an order of spins or orbitals brings, so the crystal may be unstable against one.", "The values with spin–orbit coupling rest on a further run, with no atom moved. All the others leave it out. In our tests on four compounds of Pb, formation energies lay 0.12 eV per atom below measured enthalpies on average without the coupling, and 0.03 below with it.", "The hull is built from a list of measured and predicted phases of these elements, in the same method. Most of those were relaxed by a learned potential and then loosely by DFT, which in a few left the potential's cell as it was.", "In our tests the cohesive energies of 22 transition metals missed by 0.4 eV per atom on average, and a compound carries its elements' errors in proportion.", "Without spin–orbit coupling, which lowers free atoms of Tl, Pb, Bi and Po, the cohesive energy is too high.", "The states at the Fermi level are averaged over about 0.1 eV.", "The formation energy is relative to fcc Ca, hcp Hf and rhombohedral Bi.", "Our list of phases has no other structure of this formula, so none was compared."], "values": {"formation_energy_eV_per_atom": -0.594, "energy_above_hull_meV_per_atom": 73, "cohesive_energy_eV_per_atom": 4.41, "band_gap_eV": 0.0, "states_at_fermi_level_per_eV_per_atom": 0.29, "unenhanced_sommerfeld_coefficient_mJ_per_K2_per_mol_of_atoms": 0.67, "density_g_per_cm3": 8.78, "volume_Å3_per_atom": 26.96, "magnetic_order": "none", "formation_energy_with_spin_orbit_eV_per_atom": -0.568, "band_gap_with_spin_orbit_eV": 0.0, "states_at_fermi_level_with_spin_orbit_per_eV_per_atom": 0.29, "dimensions_of_bonding": 3, "is_polar": false, "nearest_neighbours_Å": {"Hf–Hf": 3.1, "Hf–Bi": 3.12, "Ca–Bi": 3.16}, "neighbours": {"Ca": "5 Bi (4 at 3.16 and 1 at 3.35 Å) and 4 Hf at 3.61 Å", "Hf": "4 Hf at 3.10 Å, 4 Bi at 3.12 Å and 4 Ca at 3.61 Å [distorted cuboctahedron]", "Bi": "4 Hf at 3.12 Å and 5 Ca (4 at 3.16 and 1 at 3.35 Å)"}, "lowest_mixture_of_other_formulas": [{"formula": "Ca3Bi2", "space_group": "Pnma", "share_of_atoms": 0.556, "formation_energy_eV_per_atom": -1.056, "structure_is_from": "our own calculations"}, {"formula": "Hf2Bi", "space_group": "C2/m", "share_of_atoms": 0.333, "formation_energy_eV_per_atom": -0.239, "structure_is_from": "the Materials Project"}, {"formula": "Hf", "share_of_atoms": 0.111}], "energy_above_that_mixture_meV_per_atom": 73}, "structure": {"origin_choice": 2, "cell": {"a": 4.378, "c": 8.439}, "sites": [["Ca", "2c", 0.25, 0.25, 0.3397], ["Hf", "2a", 0.75, 0.25, 0], ["Bi", "2c", 0.25, 0.25, 0.7362]], "relaxed_in": "r²SCAN+rVV10", "before_relaxation": {"source": "a calculated one from the Alexandria database", "space_group": "P4/nmm", "origin_choice": 2, "cell": {"a": 4.424, "c": 8.518}, "sites": [["Ca", "2c", 0.25, 0.25, 0.3379], ["Hf", "2a", 0.75, 0.25, 0], ["Bi", "2c", 0.25, 0.25, 0.7366]]}}, "notes_on_the_results": {"notes": ["No lower state came from starting with parallel or opposed spins.", "Its electrons could fill whole bands, but these overlap the next by at least 1.71 eV."], "on_the_method": {"known_error": "On compounds with a large volume per atom in our tests, it missed measured formation enthalpies by 0.06 eV per atom and volumes by 1.7% on average. Its competing phases and elements may have used any of our builds. Put on one zero, their energies agreed within 0.13 meV per atom in nine of ten, but about one magnetic run in fifty ended in another state."}}, "run_times": {"relaxation_and_ground_state": ["The learned potential PET-MAD, first guess at the structure, which DFT may not use (6 atoms): 13 s on 4 vCPUs (Intel Xeon).", "r²SCAN+rVV10 single point, 8 runs (6 atoms): from 7 s to 14 s (both of those: 192 k-points, spin-polarised, light settings) on 4 vCPUs (AMD EPYC), summing to 82 s.", "r²SCAN+rVV10 single point, 3 runs (12 atoms, spin-polarised, light settings): from 8 s (128 k-points) to 13 s (96 k-points) on 16 vCPUs (AMD EPYC), summing to 29 s.", "r²SCAN+rVV10 relaxation (6 atoms, 216 k-points, 5 steps): 10 s on 4 vCPUs (AMD EPYC).", "r²SCAN+rVV10 single point with band energies (6 atoms, 294 k-points, bands at 144 k-points): 6 s on 16 vCPUs (AMD EPYC).", "r²SCAN+rVV10 single point with density of states (6 atoms, 128 k-points, 1,024-point k-mesh for the density of states): 16 s on 4 vCPUs (AMD EPYC).", "r²SCAN+rVV10+SOC single point with density of states (6 atoms, 128 k-points, 1,024-point k-mesh for the density of states): 18 s on 16 vCPUs (AMD EPYC).", "Together these used 22 vCPU-minutes."]}}